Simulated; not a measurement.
{"formula": "Hg4OF6", "space_group": "P6_3mc", "property": "dielectric response", "method": {"name": "r²SCAN perturbation theory, at 0 K", "program": "dft", "known_error": "In our tests against measurements, in r²SCAN, electronic permittivities of main-group and closed-shell compounds were typically 4% too high (65 crystals), and static ones under 20 were 4% off (85, mostly measured at room temperature)."}, "notes": ["In our tests on crystals that have gaps under 1.5 eV and no Pb or Bi, the electronic permittivity was up to 40% off.", "The indices and the reflectance, at normal incidence, hold well below the gap and above the vibrations, and the polarisability is by Clausius and Mossotti's relation. A single permittivity is a mean over directions, and the single index and the reflectance follow from the mean electronic permittivity. The principal indices are listed lowest first, and the birefringence is their spread.", "Tensors have x along a and y in the plane of a and b, and a Born tensor is that of the atom at its site's listed position, with a row for each direction of the field. An element's sites are numbered in the structure's order.", "The listed frequencies are harmonic, at Γ and transverse, with each degenerate set given once. Stability away from Γ wasn't calculated.", "The static permittivity is for a cell that keeps its shape, so it leaves out any part from a piezoelectric strain.", "The values leave out spin–orbit coupling.", "The remaining notes are on the crystal's structure and ground state.", "With spin–orbit coupling a gap in r²SCAN is usually too narrow, so it needn't be nearer the real one than the gap without."], "caution": "Some of these results are doubtful; see the notes after them.", "values": {"static_permittivity": 16.0, "electronic_permittivity": 4.33, "ionic_permittivity": 11.7, "refractive_index": 2.08, "principal_refractive_indices": [2.029, 2.106, 2.106], "birefringence": 0.077, "reflectance_below_the_gap": 0.123, "electronic_polarisability_Å3_per_formula_unit": 19.8, "static_permittivity_tensor": [[17.6, 0, 0], [0, 17.6, 0], [0, 0, 12.8]], "electronic_permittivity_tensor": [[4.43, 0, 0], [0, 4.43, 0], [0, 0, 4.12]], "born_charges_e": [{"site": "Hg1", "mean": 2.59, "tensor": [[2.25, 0, 0], [0, 2.25, 0], [0, 0, 3.27]]}, {"site": "Hg2", "mean": 2.66, "tensor": [[2.86, -0.07, -0.25], [-0.07, 2.78, 0.14], [-0.24, 0.14, 2.34]]}, {"site": "O", "mean": -1.87}, {"site": "F1", "mean": -1.46, "tensor": [[-1.39, -0.42, -0.3], [-0.42, -1.87, 0.17], [-0.15, 0.08, -1.13]]}, {"site": "F2", "mean": -1.44, "tensor": [[-1.48, 0.27, 0.01], [0.27, -1.17, -0.01], [-0.03, 0.02, -1.68]]}], "infrared_active_frequencies_cm-1": [55, 62, 86, 104, 106, 134, 155, 169, 174, 189, 190, 231, 245, 322, 378, 461, 503], "permittivity_that_each_adds": [1.29, 0.55, 2.44, 0.64, 0.33, 0.49, 1.49, 0.12, 0.62, 1.6, 0.66, 0.31, 0.45, 0.12, 0.44, 0.09, 0.07], "other_optical_frequencies_cm-1": [25, 36, 46, 57, 65, 71, 99, 103, 105, 114, 130, 153, 153, 171, 187, 213, 215, 234, 268, 282, 289, 347, 374, 455, 507], "highest_polar_longitudinal_frequency_cm-1": 520}, "structure": {"cell": {"a": 7.768, "c": 6.041}, "sites": [["Hg", "2b", "1/3", "2/3", 0], ["Hg", "6c", 0.1823, 0.8177, 0.474], ["O", "2b", "1/3", "2/3", 0.349], ["F", "6c", 0.1269, 0.8731, 0.0764], ["F", "6c", 0.4613, 0.5387, 0.7495]], "relaxed_in": "r²SCAN", "starting_structure": "a measured one from the Crystallography Open Database"}, "ground_state": {"method": "r²SCAN", "program": "dft", "energy_above_hull_meV_per_atom": 0, "magnetic_order": "none"}, "notes_on_the_results": {"notes": ["The least direct gap is only 0.66 eV in r²SCAN, whose gaps are usually too narrow, so the electronic permittivity and the figures that grow with it may be too large. In our tests r²SCAN's ε∞ was 7% above measurement in GaAs, but 29% in Cu₂O, whose band edge has d states.", "Of the 11.7 that the ions add to the mean permittivity, 2.44 comes from the vibration at 86 cm⁻¹ (kinetic energy 54% F and 46% Hg), 1.60 from that at 189 cm⁻¹ (93% F) and 1.49 from that at 155 cm⁻¹ (87% F). The lowest vibration that adds 0.1 or more is at 55 cm⁻¹ (92% Hg), and adds 1.29. The polar vibrations' mean frequency, weighted by what each adds and taken over inverse squares, is 100 cm⁻¹.", "The lowest optical vibration's kinetic energy is 96% Hg, and the highest one's 91% O.", "The remaining notes are on the crystal's structure and ground state.", "At its size, the gap in r²SCAN is typically 20 to 40% too narrow, by our tests, and can be under half the real one."]}, "run_times": {"this_property": ["r²SCAN DFPT Γ-point phonons, permittivity and Born charges with their ground state (22 atoms, 150 k-points, further k-points of its own for the field's response): 6.3 min on 16 vCPUs (Intel Xeon)."]}}